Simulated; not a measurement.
{"formula": "Ho4FeGa12", "space_group": "Im-3m", "property": "Bader charges", "method": {"name": "r²SCAN, with Bader's analysis of the density", "program": "our DFT code", "known_error": "In our tests on ten compounds of lanthanides with 4f in the core, our DFT code's charge on the lanthanide was 0.03 to 0.08 e higher than VASP's, and no other element's differed by more."}, "notes": ["A Bader charge is not an oxidation state: in a salt it's usually smaller, and in an alloy it also counts how the atoms share the space.", "Our own script averages the atoms' charges, and gives any maximum of the density on a bond between two like atoms of a non-metal or metalloid to those atoms.", "Electrons between the atoms, as in an electride, count as an atom's unless the density has a maximum there.", "The remaining notes are on the crystal's structure and ground state.", "Ho is calculated as trivalent, with its 4f electrons held in the core, so their moment and levels are left out. Its PAW file is pslibrary's, regenerated with an added f projector that was set by agreement with VASP.", "r²SCAN puts the magnetic metals Cr, Fe and Co too low in energy beside many of their compounds, so one that has been made can seem unstable, most of all where that element is among its competing phases.", "r²SCAN can give a metal moments that are too large, or that the real one lacks, and can choose the wrong order."], "values": {"mean_charges_e": {"Ho": 1.43, "Fe": -0.11, "Ga": -0.47}, "mean_basin_volumes_Å3": {"Ho": 16.1, "Fe": 14.6, "Ga": 19.0}}, "structure": {"cell": {"a": 8.501}, "sites": [["Ho", "8c", 0.25, 0.25, 0.25], ["Fe", "2a", 0, 0, 0], ["Ga", "12d", 0.25, 0, 0.5], ["Ga", "12e", 0.2893, 0, 0]], "relaxed_in": "r²SCAN", "starting_structure": "a measured one from the Crystallography Open Database"}, "ground_state": {"method": "r²SCAN", "program": "our DFT code", "energy_above_hull_meV_per_atom": 2, "magnetic_order_without_4f_moments": "ferromagnetic"}, "run_times": {"this_property": ["Our DFT code, r²SCAN single point with Bader charges (17 atoms, 256 k-points, spin-polarised): 35 s on 16 vCPUs (AMD EPYC)."]}}